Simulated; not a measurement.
{"formula": "Sr2AuSn3", "space_group": "Fmmm", "property": "Bader charges", "method": {"name": "r²SCAN, with Bader's analysis of the density", "program": "our DFT code", "known_error": "In our tests on over 100 crystals, our DFT code's and VASP's mean charges of an element differed by 0.01 e in the median, and by about 0.3 e at most, in perchlorates, where our DFT code's match a calculation with all the electrons."}, "notes": ["A Bader charge is not an oxidation state: in a salt it's usually smaller, and in an alloy it also counts how the atoms share the space.", "Our own script averages the atoms' charges, and gives any maximum of the density on a bond between two like atoms of a non-metal or metalloid to those atoms.", "Electrons between the atoms, as in an electride, count as an atom's unless the density has a maximum there.", "The values leave out spin–orbit coupling."], "structure": {"cell": {"a": 9.539, "b": 9.454, "c": 16.36}, "sites": [["Sr", "8f", 0.25, 0.25, 0.25], ["Sr", "8g", 0.2483, 0, 0], ["Au", "8i", 0, 0, 0.3335], ["Sn", "8i", 0, 0, 0.1712], ["Sn", "16m", 0, 0.2429, 0.4146]], "relaxed_in": "r²SCAN", "starting_structure": "a calculated one from the Alexandria database"}, "values": {"mean_charges_e": {"Sr": 1.43, "Au": -1.12, "Sn": -0.58}, "mean_basin_volumes_Å3": {"Sr": 21.5, "Au": 34.0, "Sn": 35.8}}, "ground_state": {"method": "r²SCAN", "program": "our DFT code", "energy_above_hull_meV_per_atom": 31, "magnetic_order": "none"}, "run_times": {"this_property": ["Our DFT code, r²SCAN single point with Bader charges (12 atoms, 243 k-points): 15 s on 16 vCPUs (AMD EPYC)."]}}